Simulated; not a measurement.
{"formula": "NdPd2O4", "space_group": "I4_1/a", "property": "electric field gradients and quadrupole couplings", "method": {"name": "r²SCAN", "program": "our DFT code", "known_error": "In our tests on 74 crystals, 83 quadrupole couplings of various elements lay typically 10% from the measured ones, and within 25% four times in five, though small ones can be far off."}, "notes": ["The gradients are for atoms at rest. Vzz is the tensor's principal value of largest size. A coupling is the size of eQVzz/h, for the isotope's tabulated quadrupole moment Q (Stone, IAEA, INDC(NDS)-0833, 2021).", "In our tests on five metals of lanthanides with 4f in the core, each relaxed in both codes, our DFT code's and VASP's gradients at atoms other than the lanthanide and Pt differed by up to a quarter, and small ones and their asymmetries by more.", "Any hyperfine field from the 4f moments of Nd is left out.", "The remaining notes are on the crystal's structure and ground state.", "Nd is calculated as trivalent, with its 4f electrons held in the core, so their moment and levels are left out. Its PAW file is pslibrary's, regenerated with an added f projector that was set by agreement with VASP."], "values": {"sites": {"Nd": {"Vzz_1e21_V_per_m2": null}, "Pd": {"Vzz_1e21_V_per_m2": null}, "O": {"Vzz_1e21_V_per_m2": -9.6, "asymmetry": 0.63, "Vzz_axis": "at 89° to its shortest bond (to Pd)", "isotope": "17O", "quadrupole_coupling_size_MHz": 5.94, "highest_NQR_line_MHz": 1.67}}}, "structure": {"origin_choice": 2, "cell": {"a": 5.87, "c": 10.19}, "sites": [["Nd", "4a", 0, 0.25, 0.125], ["Pd", "8d", 0, 0, 0.5], ["O", "16f", 0.1496, 0.0492, 0.3243]], "relaxed_in": "r²SCAN", "starting_structure": "a calculated one from the Materials Project"}, "ground_state": {"method": "r²SCAN", "program": "our DFT code", "energy_above_hull_meV_per_atom": 0, "magnetic_order_without_4f_moments": "none"}, "notes_on_the_results": {"notes": ["In 10²¹ V/m², Vzz comes out as +2.18 (asymmetry 0.00) at Nd. That isn't given as a value, since the 4f electrons are frozen as a round shell, which leaves out their own gradient.", "In 10²¹ V/m², Vzz comes out as −5.51 (asymmetry 0.63) at Pd. That isn't given as a value, since it's what is left of large parts that cancel, on which our codes have disagreed.", "By Löwdin's projections, O's p orbital along the axis of Vzz holds 1.78 electrons, and the two across it 1.58 each on average. These counts move charge from anions to cations, so they compare only between sites with like neighbours, and to about 0.03 electron. In our tests such counts followed large changes of a gradient, but not always those of about 10%."]}, "run_times": {"this_property": ["Our DFT code, r²SCAN single point with electric field gradients, 2 runs (14 atoms): 11 s (576 k-points) and 14 s (1,024 k-points) on 16 vCPUs (AMD EPYC).", "Our DFT code, r²SCAN single point (14 atoms, 576 k-points, spin-polarised): 42 s on 16 vCPUs (AMD EPYC).", "Together these used 18 vCPU-minutes."]}}